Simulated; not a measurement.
{"formula": "AgBiOF2", "space_group": "Cmcm", "property": "spin–orbit splittings at the band edges", "method": {"name": "r²SCAN with spin–orbit coupling", "program": "dft", "known_error": "In our tests on 11 semiconductors with no atom heavier than tellurium, r²SCAN's split-off energies were typically 5% under the measured ones (in Carrier and Wei, arXiv:cond-mat/0403409), while its gaps are usually too narrow, and its spin splittings have had only one test against measurement (Sakano et al., arXiv:1205.3005)."}, "notes": ["The bands, and so the gap, were made self-consistent with spin–orbit coupling, with no atom moved.", "The crystal has an inversion, which with time reversal keeps every level twofold, so no band's spins are split.", "Coordinates of k are in the reciprocal axes of the conventional cell.", "The remaining notes are on the crystal's structure and ground state.", "r²SCAN puts Cu's and Ag's filled d levels too high, so such a compound's gap is typically 1 to 2 eV too narrow, and can close.", "With spin–orbit coupling a gap in r²SCAN is usually too narrow, so it needn't be nearer the real one than the gap without."], "structure": {"cell": {"a": 3.524, "b": 12.057, "c": 7.267}, "sites": [["Ag", "4a", 0, 0, 0], ["Bi", "4c", 0, 0.2792, 0.25], ["O", "4c", 0, 0.8924, 0.25], ["F", "8f", 0, 0.3336, 0.5532]], "relaxed_in": "r²SCAN", "starting_structure": "a calculated one from the Open Quantum Materials Database"}, "values": {"r²SCAN_gap_without_the_coupling_eV": 1.5, "r²SCAN_gap_with_the_coupling_eV": 1.28, "valence_top_at": "near k = (0.5, 0.17, 0)", "conduction_bottom_at": "zone-boundary point k = (0, 1, 0)", "valence_spin_splitting_meV": 0, "valence_spin_splitting_coefficient_α_eV_Å": 0, "conduction_spin_splitting_meV": 0, "conduction_spin_splitting_coefficient_α_eV_Å": 0}, "ground_state": {"method": "r²SCAN", "program": "dft", "energy_above_hull_meV_per_atom": 28, "magnetic_order": "none"}, "notes_on_the_results": {"notes": ["Without the coupling, neither edge is a threefold level that lies clear of the other bands, so no split-off energy is given."]}, "run_times": {"this_property": ["r²SCAN+SOC single point with band energies (10 atoms, 80 k-points, with a search for the band edges over many further k-points): 13 s on 16 vCPUs (AMD EPYC)."]}}